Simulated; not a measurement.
{"formula": "Hf2Cu", "space_group": "I4/mmm", "property": "surface energy and work function", "of": {"face": "(0 0 1)", "termination": "half a plane of Cu, with Hf at 1.74 Å beneath it as cut"}, "method": {"name": "r²SCAN on a slab", "program": "dft", "known_error": "In our r²SCAN tests, work functions were 0.2 eV too low on average and up to 0.7 (37 faces of 16 crystals), and five elements' mean surface energies within 21% of measurement; compounds' are untested."}, "notes": ["The surface stress is rough: in our test on one face of a metal, it went from 0.8 to 1.9 N/m with the mesh and the thickness.", "The cut leaves half of one plane on each side, and a face that ends in a whole plane can have very different values.", "The cut breaks 40.1 Hf–Cu (2.83 Å), 10.0 Cu–Cu (3.16 Å) and 10.0 Hf–Hf (3.48 Å) bonds per nm², for the two new faces together.", "The slab is bare and stoichiometric. A learned potential (PET-OMat) chose its cut and starting positions, from which r²SCAN relaxed it. A reconstruction may have been missed, and no other thickness was tried.", "The values leave out spin–orbit coupling."], "values": {"surface_energy_J_per_m2": 1.89, "work_function_eV": 4.37, "tensile_surface_stress_averaged_over_directions_N_per_m": 1.2, "outer_atoms_move_out_from_slab_middle_A": {"Cu": -0.16}}, "structure": {"cell": {"a": 3.159, "c": 11.143}, "sites": [["Hf", "4e", 0, 0, 0.344], ["Cu", "2a", 0, 0, 0]], "relaxed_in": "r²SCAN", "starting_structure": "a measured one from the Crystallography Open Database", "slab": {"atoms": 18, "thickness_A": 16.7, "surface_cell": {"a": 3.16, "b": 6.32, "gamma": 90.0}}}, "ground_state": {"method": "r²SCAN", "program": "dft", "energy_above_hull_meV_per_atom": 0, "magnetic_order": "none"}, "notes_on_the_results": {"notes": ["Another cut of this face gives 1.89 J/m², as the mean of its two sides."]}, "run_times": {"this_property": ["The learned potential PET-OMat, first guess at the structure, which DFT may not use (3 atoms): 8 s on 4 vCPUs (AMD EPYC).", "The learned potential PET-OMat, screening and relaxations of candidate slabs, 3 runs (at most 112 atoms): from 28 s (1 face) to 2.1 min (13 faces) on 16 vCPUs (AMD EPYC), summing to 3.1 min.", "r²SCAN relaxation in a fixed cell, 5 runs (cell with vacuum): from 18 s (9 atoms, 144 k-points, 4 steps) to 1.9 min (30 atoms, 48 k-points, 6 steps) on 16 vCPUs (AMD EPYC), summing to 4.5 min.", "r²SCAN single point, 5 runs: from 35 s to 63 s (both of those: 3 atoms, 3,888 k-points) on 4 vCPUs (AMD EPYC), summing to 4.4 min.", "r²SCAN single point, 5 runs: from 35 s (18 atoms, 162 k-points, cell with vacuum) to 97 s (15 atoms, 162 k-points, cell with vacuum) on 16 vCPUs (AMD EPYC), summing to 4.6 min.", "Together these used 3.6 vCPU-hours.", "These runs were for 5 cuts of its faces together."]}}